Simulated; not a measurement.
{"material": "amorphous SiO₂/largely crystalline HfO₂ with an oxide layer of 75% Mg and 25% Sc", "family": "dipole layers between amorphous silica and largely crystalline hafnia", "design": {"dopant": "Mg", "codopant": "Sc", "share": 25}, "added_cations_1e14_per_cm2": {"Mg": 5.44, "Sc": 1.81}, "method": "Learned potentials made this structure. NEP89 quenched the two films, and PET-MAD relaxed them, and then, with every mass set to 25 u, melted the middle of the stack at 5000 K, held it at 3200 K for 4.5 ps, cooled it to 1400 K in 9 ps and then to 100 K, and relaxed it. r²SCAN at 500 eV (PAW, Γ point, dipole correction) then relaxed it for up to 12 steps, towards 0.12 eV/Å. Atoms tagged 0 stayed where the potentials put them, and those tagged 2 moved as one body. The undoped stacks' and crystalline oxides' values were calculated beforehand in the DFT code, with the same PAW files. A threshold shift is the vacuum step of a blank, which is the same stack with a layer of HfO₂, less this stack's.", "check_against_measurements": "This method missed its check: for six elements, differences between mean shifts were 0.32 V off, where 0.25 was allowed and predicting no change gives 0.44. That supports a large change's direction, and not its size. The other quantities are unchecked. Measured with Sc alone, in other stacks: −0.05 V for a whole film of its oxide, with fixed charge taken out (Adachi et al., ECS Transactions 11(4), 157, 2007).", "limits": "There is no silicon channel, gate metal or fixed charge, and the layer was put at the interface by hand. The potentials have no explicit long-range electrostatics. PET-MAD's energies favour large dipoles more than r²SCAN's do, so it probably exaggerates differences between layers. The slab's free faces can set its gap. The melt's height is fixed by an assumed volume for each oxide, which the added thickness mostly repeats.", "note": "This is one small glass. Its step scatters from glass to glass by 0.6 to 1.2 V, depending on the layer, so only the mean of many is a prediction. A state's shares are as the DFT code divides it among the atoms, and another division would give other shares.", "zero_of_the_shifts": "The blank only adds HfO₂ to HfO₂, which should shift nothing, yet its vacuum step lies 0.26 ± 0.05 V from that of the stack with no layer, for an unknown cause. So the zero of these shifts is unsure by about that much, and those from the blank were mostly more negative than the measured ones.", "threshold_shift_of_all_cells_V": {"mean": -0.385, "standard_error": 0.079, "cells": 128, "mean_from_the_stack_with_no_layer": -0.121}, "r2SCAN": {"vacuum_step_hafnia_less_silica_eV": -2.014, "slab_gap_eV": 3.925, "highest_filled_state_shares": {"O": 0.95, "Si": 0.04, "Hf": 0.0, "Sc": 0.0, "Mg": 0.02}, "lowest_empty_state_shares": {"O": 0.4, "Si": 0.0, "Hf": 0.6, "Sc": 0.0, "Mg": 0.0}, "threshold_shift_V": 0.388, "largest_force_left_eV_per_angstrom": 0.105, "dopants": {"Mg": {"effective_coordination_number": 3.96, "oxygen_bond_angstrom": 1.987, "share_of_its_oxygens_on_Si": 0.5, "share_of_its_oxygens_on_Hf": 0.56}, "Sc": {"effective_coordination_number": 5.13, "oxygen_bond_angstrom": 2.099, "share_of_its_oxygens_on_Si": 0.4, "share_of_its_oxygens_on_Hf": 0.6}}, "Si_O_Si_bridges": 43, "oxygens_on_one_Si": 10, "O_O_bonds": 0}, "structure_from_the_learned_potentials": {"cell_angstrom": [10.5, 10.5, 28.0], "elements": "O Si O O O O O O O O O O O Si Si Si O O Si Si O O O O Si Si O Si Si O Si O Si O O O O Si O Si Si O O O Si O O O O O Si O O O O O O O Si O Si O Si O O Si Si Si Si O O O O Hf O O O Hf O O O Hf O O Hf O O Hf Hf O O Hf O O O O Hf O O O O Hf Hf O Hf O Hf Hf O Hf O O O Hf O O Hf O O Hf O O O Hf Hf O Hf O O O O Hf Hf O O Hf O O O O O Hf O O Sc O Sc Mg O O Mg Mg O O Mg O O O Mg Mg O", "tags": "10011000111011110011001000001110011011000111110101101001111000011100110012112122211122112221111112212122222121121222112122112111221221122111222111111111111111111", "positions_angstrom": [[4.462, 7.241, 12.31], [8.002, 7.991, 6.085], [7.133, 3.147, 7.456], [7.937, 6.534, 9.479], [2.243, 5.651, 10.856], [8.863, 3.274, 5.548], [6.727, 7.056, 5.698], [1.797, 2.548, 8.535], [10.216, 6.599, 11.787], [9.455, 5.664, 14.088], [4.267, 5.037, 15.758], [3.029, 1.208, 6.621], [0.158, 1.273, 10.398], [5.37, 8.612, 12.145], [7.953, 1.761, 13.768], [0.253, 5.883, 13.155], [7.755, 9.486, 5.423], [6.931, 1.698, 5.199], [3.957, 3.096, 11.849], [5.135, 5.774, 12.095], [6.109, 5.636, 7.831], [7.339, 0.576, 7.559], [0.276, 3.879, 10.063], [2.779, 5.827, 8.437], [5.842, 5.8, 6.244], [6.678, 1.872, 8.326], [9.803, 2.257, 8.004], [6.895, 0.259, 6.001], [4.148, 9.336, 9.755], [0.083, 9.079, 12.301], [2.433, 6.788, 9.726], [10.271, 7.116, 8.216], [10.006, 3.238, 6.685], [1.276, 7.867, 10.127], [5.268, 2.963, 10.923], [5.298, 10.439, 6.003], [7.37, 4.175, 10.04], [6.877, 2.881, 10.882], [10.113, 4.796, 7.131], [2.876, 5.554, 6.837], [8.895, 7.682, 8.874], [7.183, 1.686, 9.849], [1.962, 0.06, 13.063], [3.67, 7.805, 9.709], [10.483, 8.05, 11.101], [0.802, 4.425, 12.642], [8.03, 8.326, 7.67], [2.519, 3.087, 11.139], [1.516, 6.285, 6.252], [4.467, 9.747, 12.98], [3.356, 0.282, 12.337], [4.183, 9.732, 8.169], [5.545, 9.144, 10.613], [0.881, 2.665, 6.036], [4.234, 6.1, 6.113], [9.298, 8.587, 10.123], [6.291, 5.645, 13.224], [4.122, 4.561, 12.536], [1.414, 4.282, 11.13], [3.01, 3.944, 6.643], [10.464, 6.344, 6.792], [6.355, 4.455, 5.429], [4.367, 0.51, 7.206], [6.632, 8.513, 13.083], [3.326, 10.396, 10.719], [6.7, 5.528, 9.385], [2.219, 2.569, 6.955], [7.271, 3.165, 5.843], [0.345, 2.388, 9.306], [5.551, 5.802, 10.515], [9.401, 7.14, 5.786], [5.075, 1.674, 8.109], [7.402, 10.249, 18.92], [9.244, 10.33, 22.373], [4.099, 10.261, 18.809], [0.509, 2.234, 19.164], [5.744, 8.866, 20.98], [9.257, 6.044, 18.698], [2.244, 1.089, 20.793], [2.245, 3.614, 20.981], [7.494, 1.123, 22.749], [7.474, 8.762, 17.524], [1.431, 6.7, 13.952], [9.097, 10.033, 17.054], [7.493, 7.747, 21.269], [3.992, 6.374, 22.741], [5.825, 7.31, 17.247], [3.864, 3.566, 17.224], [2.244, 10.331, 22.374], [3.995, 9.182, 22.801], [9.242, 1.083, 20.79], [5.762, 1.03, 18.58], [7.506, 2.255, 19.027], [5.736, 2.653, 17.07], [9.479, 4.78, 17.035], [7.512, 7.436, 19.18], [7.708, 3.563, 16.895], [3.994, 1.124, 22.744], [2.244, 8.864, 20.982], [5.764, 9.983, 16.92], [5.745, 6.34, 20.788], [2.183, 6.145, 18.67], [3.994, 2.499, 21.274], [9.244, 3.609, 20.985], [5.744, 5.083, 22.37], [7.491, 3.933, 22.799], [3.992, 7.75, 21.271], [0.499, 3.495, 17.596], [7.493, 9.181, 22.796], [3.999, 8.724, 17.336], [4.065, 4.962, 18.636], [0.495, 3.93, 22.799], [9.344, 2.271, 17.144], [5.745, 10.332, 22.373], [9.246, 8.86, 20.982], [0.491, 6.372, 22.75], [9.179, 0.883, 18.65], [3.931, 7.49, 19.085], [9.247, 6.333, 20.789], [2.31, 0.815, 18.629], [2.238, 6.338, 20.791], [3.994, 3.933, 22.799], [0.506, 4.922, 19.055], [0.511, 8.83, 17.285], [0.493, 7.744, 21.275], [0.479, 10.273, 18.761], [5.776, 6.088, 18.788], [0.185, 8.914, 15.32], [0.494, 9.18, 22.801], [7.493, 6.374, 22.741], [7.238, 5.308, 15.753], [2.244, 5.082, 22.373], [7.493, 2.496, 21.275], [0.545, 7.469, 19.078], [2.004, 4.791, 16.986], [0.494, 2.495, 21.273], [5.744, 3.616, 20.979], [7.984, 2.977, 14.86], [7.386, 4.932, 18.504], [2.233, 2.271, 17.133], [5.746, 1.09, 20.792], [9.244, 5.081, 22.373], [0.492, 1.121, 22.745], [9.337, 0.946, 13.584], [5.932, 9.511, 14.713], [7.588, 8.437, 15.459], [5.626, 6.372, 15.206], [9.03, 9.912, 14.95], [2.222, 7.386, 17.039], [7.538, 2.697, 12.38], [7.808, 4.63, 13.837], [2.536, 6.106, 15.492], [2.326, 9.903, 17.082], [6.926, 0.665, 14.328], [8.76, 6.694, 15.548], [3.958, 1.749, 12.738], [4.005, 2.275, 19.05], [4.396, 8.119, 15.354], [0.179, 0.539, 12.144], [1.331, 8.774, 13.787], [9.247, 7.454, 17.272]]}, "structure_after_r2SCAN": {"cell_angstrom": [10.5, 10.5, 28.0], "elements": "O Si O O O O O O O O O O O Si Si Si O O Si Si O O O O Si Si O Si Si O Si O Si O O O O Si O Si Si O O O Si O O O O O Si O O O O O O O Si O Si O Si O O Si Si Si Si O O O O Hf O O O Hf O O O Hf O O Hf O O Hf Hf O O Hf O O O O Hf O O O O Hf Hf O Hf O Hf Hf O Hf O O O Hf O O Hf O O Hf O O O Hf Hf O Hf O O O O Hf Hf O O Hf O O O O O Hf O O Sc O Sc Mg O O Mg Mg O O Mg O O O Mg Mg O", "tags": "10011000111011110011001000001110011011000111110101101001111000011100110012112122211122112221111112212122222121121222112122112111221221122111222111111111111111111", "positions_angstrom": [[4.539, 7.328, 12.337], [8.002, 7.991, 6.085], [7.133, 3.147, 7.456], [7.902, 6.618, 9.54], [2.281, 5.754, 10.835], [8.863, 3.274, 5.548], [6.727, 7.056, 5.698], [1.797, 2.548, 8.535], [10.371, 6.739, 11.673], [9.686, 5.965, 13.999], [4.593, 5.51, 15.559], [3.029, 1.208, 6.621], [0.189, 1.316, 10.373], [5.497, 8.659, 12.133], [8.246, 2.088, 13.637], [0.464, 6.068, 13.036], [7.755, 9.486, 5.423], [6.931, 1.698, 5.199], [4.051, 3.224, 11.834], [5.194, 5.849, 12.052], [6.109, 5.636, 7.831], [7.339, 0.576, 7.559], [0.326, 3.925, 10.052], [2.779, 5.827, 8.437], [5.842, 5.8, 6.244], [6.678, 1.872, 8.326], [9.803, 2.257, 8.004], [6.895, 0.259, 6.001], [4.259, 9.338, 9.74], [0.2, 9.229, 12.192], [2.486, 6.857, 9.679], [10.271, 7.116, 8.216], [10.006, 3.238, 6.685], [1.369, 8.005, 10.003], [5.386, 3.088, 10.956], [5.298, 10.439, 6.003], [7.431, 4.24, 9.924], [6.989, 2.985, 10.822], [10.113, 4.796, 7.131], [2.876, 5.554, 6.837], [8.895, 7.682, 8.874], [7.198, 1.724, 9.846], [2.157, 0.149, 12.987], [3.77, 7.81, 9.724], [10.581, 8.199, 10.987], [0.906, 4.55, 12.602], [8.03, 8.326, 7.67], [2.628, 3.192, 11.088], [1.516, 6.285, 6.252], [4.726, 9.93, 12.882], [3.546, 0.396, 12.272], [4.183, 9.732, 8.169], [5.675, 9.119, 10.58], [0.881, 2.665, 6.036], [4.234, 6.1, 6.113], [9.339, 8.658, 10.059], [6.438, 5.742, 13.061], [4.171, 4.673, 12.551], [1.488, 4.357, 11.082], [3.01, 3.944, 6.643], [10.464, 6.344, 6.792], [6.355, 4.455, 5.429], [4.367, 0.51, 7.206], [6.712, 8.474, 13.138], [3.5, 10.468, 10.678], [6.701, 5.582, 9.359], [2.219, 2.569, 6.955], [7.271, 3.165, 5.843], [0.35, 2.429, 9.289], [5.528, 5.831, 10.464], [9.401, 7.14, 5.786], [5.075, 1.674, 8.109], [7.699, 10.764, 18.699], [9.556, 10.852, 22.15], [4.398, 10.768, 18.593], [0.823, 2.736, 18.946], [6.055, 9.389, 20.756], [9.545, 6.501, 18.504], [2.556, 1.612, 20.57], [2.556, 4.137, 20.758], [7.806, 1.646, 22.525], [7.766, 9.238, 17.339], [1.668, 6.905, 13.767], [9.421, 10.49, 16.871], [7.805, 8.27, 21.046], [4.304, 6.896, 22.517], [6.139, 7.791, 17.036], [4.171, 4.045, 16.989], [2.556, 10.854, 22.151], [4.307, 9.704, 22.577], [9.554, 1.606, 20.567], [6.051, 1.521, 18.357], [7.824, 2.776, 18.782], [6.031, 3.112, 16.866], [9.767, 5.246, 16.85], [7.799, 7.94, 18.983], [8.009, 4.01, 16.735], [4.306, 1.646, 22.521], [2.556, 9.387, 20.759], [6.046, 10.441, 16.707], [6.056, 6.863, 20.564], [2.495, 6.612, 18.46], [4.305, 3.021, 21.05], [9.555, 4.132, 20.761], [6.056, 5.606, 22.146], [7.802, 4.456, 22.576], [4.304, 8.272, 21.048], [0.809, 3.979, 17.37], [7.804, 9.704, 22.573], [4.278, 9.191, 17.145], [4.374, 5.457, 18.403], [0.807, 4.453, 22.576], [9.671, 2.735, 16.927], [6.056, 10.855, 22.15], [9.557, 9.383, 20.758], [0.803, 6.894, 22.526], [9.497, 1.372, 18.431], [4.238, 7.988, 18.877], [9.559, 6.856, 20.565], [2.607, 1.313, 18.411], [2.55, 6.86, 20.567], [4.306, 4.456, 22.576], [0.82, 5.41, 18.841], [0.81, 9.283, 17.126], [0.805, 8.267, 21.051], [0.781, 10.769, 18.577], [6.079, 6.578, 18.566], [0.414, 9.172, 15.17], [0.806, 9.703, 22.578], [7.805, 6.897, 22.517], [7.509, 5.745, 15.577], [2.555, 5.604, 22.149], [7.804, 3.019, 21.051], [0.862, 7.97, 18.868], [2.318, 5.263, 16.777], [0.806, 3.018, 21.05], [6.055, 4.138, 20.756], [8.211, 3.31, 14.719], [7.686, 5.426, 18.319], [2.548, 2.746, 16.919], [6.058, 1.612, 20.569], [9.556, 5.604, 22.15], [0.803, 1.644, 22.522], [9.66, 1.308, 13.528], [6.189, 9.87, 14.581], [7.898, 8.883, 15.298], [5.947, 6.824, 14.934], [9.329, 10.277, 14.812], [2.519, 7.846, 16.843], [7.791, 2.909, 12.242], [8.047, 4.962, 13.705], [2.88, 6.56, 15.302], [2.603, 10.37, 16.895], [7.223, 0.95, 14.099], [9.07, 7.125, 15.387], [4.058, 1.875, 12.717], [4.307, 2.784, 18.841], [4.624, 8.524, 15.207], [0.388, 0.678, 12.103], [1.491, 8.909, 13.625], [9.519, 7.911, 17.116]]}, "run_times": ["melt and quench of 2 cells with the learned potential PET-MAD, 64 runs (161 atoms): 1,972 to 5,791 s each on 4 vCPUs (AMD EPYC, Intel Xeon).", "r²SCAN relaxation, 128 runs (161 atoms): 85 to 767 s each on 16 vCPUs (AMD EPYC, Intel Xeon).", "HSE06 single point, 4 runs (161 atoms): 411 to 1,130 s each on 16 vCPUs (AMD EPYC, Intel Xeon)."]}